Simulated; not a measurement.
{"property": "binding of a point defect to a dislocation", "host": "SiC", "host_structure": "zinc-blende", "dislocation": "30° Shockley partial", "burgers_vector": "1/6⟨112⟩, 1.78 Å long", "line": "⟨110⟩", "glide_plane": "{111}", "core": "Si core", "form": "glide set, with its core atoms paired along the line", "defect": "interstitial B", "series": ["Interstitials at the 30° Shockley partial (Si core) in 3C-SiC, by defect", "Interstitial B at the dislocations of 3C-SiC, by dislocation"], "definition": "The defect's energy in the perfect crystal less that at its best place found at the core, each over the same cell without it, so that a positive value means attraction. The defect is defined by the atoms added and removed, and may take any shape. The main value has the Fermi level at the middle of each method's own gap, and on each side the charge that HSE06 makes stable there, among those found. The cores' own bands keep their filling.", "cell": "A periodic cell of 576 atoms, 12.3 Å long along the line, has two straight dislocations of opposite sign, joined by a ribbon of intrinsic stacking fault. Each lies 15 Å from the nearest other, and the cell was strained to cancel its mean stress, except along the line. The two cores are chemically unlike. One dislocation takes the defect.", "method": "Plane-wave PAW DFT in our DFT code, at 0 K, with no vibrations or spin–orbit coupling. Every run has a cutoff of 330 eV (the middle of its fade, and below the program's default for many elements) and Gaussian smearing of 0.01 eV. r²SCAN relaxed the structures, at its own lattice. The values in HSE06 and a dielectric-dependent r²SCAN hybrid (15.3% exact exchange, which is 1/ε∞ in r²SCAN) are single points on those. Each supercell's energy follows our DFT code's search for lower electronic states, magnetic ones included. The reference is a perfect supercell of 576 atoms with the same length along the line. Forces are under 0.02 eV/Å, at the k-point (¼, ¼, ¼). Charged cells have Kumagai and Oba's correction, with r²SCAN's static permittivity (a mean of 9.8), and the two cells are aligned by the potential at the atoms farthest from the cores. A charge counts only where our own test finds its carriers bound to the defect, and not spread through the cell or along a core. A carrier that only a hybrid's own relaxation would trap is missed.", "search": "At the core the learned potential PET-MAD made 96 relaxations, from unlike hollows and other places and from random leaps. At each charge of the main search another learned potential relaxed 76 starts. In 232 more in all, the interstitial had changed places with a near atom. DFT relaxed 32 structures: the lowest of those, and at other charges its own lowest and some with a bond opened. The perfect crystal was searched likewise, with 17 in DFT.", "known_errors": "This kind of calculation missed its small check against measurements. In Si, r²SCAN binds neutral O 44% and neutral B 90% more strongly than measured, and neutral Au 53% more weakly, though measurements average over sites. A weaker check of sites, mostly against images of nitride alloys, passed with 9 of 10: in eight cases in GaN, AlN and diamond (four from one experiment) r²SCAN puts the solute on the observed side of the core, as its size alone would, and in GaN it picks the dislocation that gathers more Al, but not the one that gathers more Mg. Binding energies in other hosts, and the charge levels, are unchecked. In 15 repeats, a cell with 1.8 times the atoms changed r²SCAN's binding by 0.025 eV (3%) on average, and by up to 0.08 eV (20%) for a charged dopant in GaAs. In 5, a longer line changed it by 0.016 eV (1%) on average. In 29 random cases, two searches from different seeds, one twice as wide and neither with exchanges of atoms, gave main values within 0.05 eV in 25. For a vacancy and an interstitial in SiC they differed by 0.6 and 0.7 eV (19 and 66%). In 6 cases the energy at some charge differed by over 0.1 eV, so the other charges and the levels are less sure. On 67 bindings in 14 semiconductors, r²SCAN in VASP differed by 0.024 eV (2%) on average, and at most by 0.18 eV (43%), for Cu in InP. That leaves out five in which VASP ended in another spin state, and those in which it gave no value. In 58 tests of r²SCAN, PBEsol and RPBE on small cells, these settings gave forces within 0.5% of those at 600 eV with the default cores.", "charge": {"at_the_core": 1, "in_the_perfect_crystal": 3}, "binding_energy_eV": {"r²SCAN": 2.22, "HSE06": 1.85, "dielectric-dependent r²SCAN hybrid": 2.16}, "agreement": "All find attraction. They span 0.37 eV, or 18% of their mean size.", "by_charge": {"+3": {"r²SCAN at the core": "2 C + 1 Si at 1.59–1.95 Å, 0.0 μB", "r²SCAN in the perfect crystal": "4 C at 1.74–1.75 Å, 0.0 μB", "binding_eV": {"r²SCAN": 1.03, "HSE06": 0.87}}, "+2": {"r²SCAN at the core": "2 C at 1.41–1.42 Å, 1.0 μB", "r²SCAN in the perfect crystal": "3 C + 3 Si at 1.65–2.05 Å, 1.0 μB", "binding_eV": {"r²SCAN": 1.5}}, "+1": {"r²SCAN at the core": "2 C at 1.41–1.42 Å, 0.0 μB", "r²SCAN in the perfect crystal": "3 C + 3 Si at 1.69–1.98 Å, 0.0 μB", "binding_eV": {"r²SCAN": 2.59, "HSE06": 2.59}}, "0": {"r²SCAN at the core": "2 C at 1.42–1.43 Å, 1.0 μB, but not stable while the clean core is neutral, so the core itself may hold these carriers", "r²SCAN in the perfect crystal": "1 C + 1 Si at 1.37–1.78 Å, 1.0 μB, and metastable, as freeing carriers to a band gains 0.29 eV"}, "−1": {"r²SCAN at the core": "1 C + 1 Si at 1.48–1.84 Å, 0.0 μB, but not stable while the clean core is neutral, so the core itself may hold these carriers", "r²SCAN in the perfect crystal": "1 C + 1 Si at 1.38–1.78 Å, 0.0 μB, and metastable, as freeing carriers to a band gains 0.56 eV"}, "−3": {"r²SCAN at the core": "leaves electrons in a band", "r²SCAN in the perfect crystal": "leaves electrons in a band"}}, "charge_levels": {"about": "Transitions between the charges that count, in eV above the perfect crystal's valence edge, so with no shallow, hydrogen-like ones. HSE06 has only the charges that r²SCAN makes stable, or nearly so, in or near its gap, at the core or in the crystal. The core's are given only within the window in which the clean core stays neutral, as judged by the clean array's bands and by opening a bond to trap two carriers.", "r²SCAN": {"crystal's_gap": 1.72, "in_the_perfect_crystal": {"+3/+2": 0.91, "+2/+1": 1.19}, "window": [0.49, 1.72], "at_the_core": "none found", "binding_eV_with_the_Fermi_level_at_the_window's_ends": [1.47, 2.59]}, "HSE06": {"crystal's_gap": 2.23, "in_the_perfect_crystal": {"+3/+2": 1.39, "+2/+1": 1.58}, "window": [0.77, 2.23], "at_the_core": "none found", "binding_eV_with_the_Fermi_level_at_the_window's_ends": [1.16, 2.59]}}, "by_place": {"about": "r²SCAN's binding at each unlike place that it relaxed, with the charge +1 there and in the perfect crystal.", "columns": ["x from the core's middle (Å)", "y", "the clean site's volume (% over the crystal's)", "nearest atoms", "binding (eV)"], "rows": [[-0.2, -2.7, 5.3, "2 C at 1.41–1.42 Å", 2.59], [-0.8, -1.6, 3.9, "2 C at 1.50–1.74 Å", 1.93], [-0.7, -2.2, 3.5, "1 C + 1 Si at 1.36–1.84 Å", 1.91], [-0.5, 0.2, 2.8, "1 C + 1 Si at 1.48–1.83 Å", 1.55], [-0.5, 1.0, 1.5, "2 C + 2 Si at 1.60–1.96 Å", 1.44], [1.2, -0.5, 5.5, "2 C + 1 Si at 1.59–1.94 Å", 1.19], [0.7, 0.9, 2.2, "2 C + 3 Si at 1.69–2.07 Å", 0.94]]}, "structures_in_r²SCAN": {"about": "Of the main states. Atoms are given in Å from the guest, with z along the line, and at the core y normal to {111}. The crystal's nearest neighbours are 1.89 Å apart. An interstitial's clean site is the six nearest atoms of the clean cell. A Löwdin charge depends on its basis, and suits only a comparison of the two places.", "clean_core": {"period_ang": 6.16, "in_6.16_ang_of_line": {"rings_of_3_4_5_or_7_atoms": {"5": 3}, "atoms_without_their_four_usual_neighbours": {"Si bonded to 3 C and 1 Si": 2}}, "shortest_and_longest_bonds_ang": {"Si–C": [1.84, 2.0], "Si–Si": [2.37, 2.37]}, "least_and_greatest_bond_angle_deg": [91, 124]}, "at_the_core": {"ang_from_the_core's_middle": 2.7, "side": "away from the extra half-plane (stretched)", "clean_site's_Voronoi_volume_percent_over_the_crystal's": 5.3, "electron's_potential_energy_at_the_clean_site_over_the_far_atoms'_eV": -0.26, "nearest_atoms": "2 C at 1.41–1.42 Å", "host_atoms_that_moved_over_0.3_bonds": 2, "Lowdin_charge_e": 0.22, "moment_added_to_the_cell_muB": 0.0, "charge_correction_eV": 0.1, "atoms": ["B 0.00 0.00 0.00", "C 0.20 -0.16 -1.39", "C 0.11 -0.09 1.41", "Si -1.41 0.86 -1.41", "Si -0.05 -2.05 1.28", "Si 1.93 0.62 -1.52", "Si 1.91 0.61 1.57", "Si -0.05 -2.01 -1.80", "C 2.76 -0.05 0.00", "C 0.85 -2.64 -0.24", "Si -1.08 0.64 2.62", "C -2.92 0.00 -0.71", "C -1.28 2.62 -0.94", "Si 2.66 -1.96 -0.12", "C -1.88 -2.53 1.09"]}, "in_the_perfect_crystal": {"nearest_atoms": "4 C at 1.74–1.75 Å", "host_atoms_that_moved_over_0.3_bonds": 0, "Lowdin_charge_e": 0.2, "moment_added_to_the_cell_muB": 0.0, "charge_correction_eV": 0.86, "atoms": ["B 0.00 0.00 0.00", "C 1.64 0.58 0.00", "C 0.00 -1.74 0.00", "C -0.83 0.58 1.42", "C -0.83 0.58 -1.43", "Si 1.88 -1.33 0.00", "Si 0.94 1.33 1.63", "Si -0.95 -1.33 1.63", "Si 0.94 1.33 -1.63", "Si -0.95 -1.33 -1.63", "Si -1.89 1.33 0.00"]}}, "run_times": ["r²SCAN relaxation of the host alone in the dipole's cell, with a search for lower electronic states, in our DFT code (576 atoms): 290 s on 16 vCPUs (AMD EPYC).", "a search of a defect's sites and shapes, with the learned potential PET-MAD, 2 runs (576 atoms): 514 to 574 s each on 16 vCPUs (AMD EPYC, Intel Xeon).", "r²SCAN relaxation of the defect in the dipole's cell, with a search for lower electronic states, in our DFT code, 32 runs (577 atoms): 19 to 44 s each on one H100.", "relaxations with a learned potential, and not DFT, 20 runs (577 atoms): 9 to 40 s each on one shared H100.", "r²SCAN relaxation of the host after the guest has left, in the dipole's cell, with a search for lower electronic states, in our DFT code, 8 runs (576 atoms): 19 to 21 s each on one H100.", "HSE06 single point of the defect in the dipole's cell, with a search for lower electronic states, in our DFT code, 4 runs (577 atoms): 29 to 33 s each on one H100.", "HSE06 single point of the host alone in the dipole's cell, with a search for lower electronic states, in our DFT code (576 atoms): 27 s on one H200.", "r²SCAN relaxation of carriers that the clean core traps, in the dipole's cell, with a search for lower electronic states, in our DFT code, 2 runs (576 atoms): 298 to 303 s each on 16 vCPUs (AMD EPYC).", "HSE06 single point of carriers that the clean core traps, in the dipole's cell, with a search for lower electronic states, in our DFT code (576 atoms): 28 s on one H200.", "dielectric-dependent r²SCAN hybrid single point of the defect in the dipole's cell, with a search for lower electronic states, in our DFT code (577 atoms): 39 s on one H100.", "dielectric-dependent r²SCAN hybrid single point of the host alone in the dipole's cell, with a search for lower electronic states, in our DFT code (576 atoms): 38 s on one H200.", "r²SCAN relaxation of the host alone in the perfect supercell, with a search for lower electronic states, in our DFT code (576 atoms): 245 s on 16 vCPUs (AMD EPYC).", "r²SCAN relaxation of the defect in the perfect supercell, with a search for lower electronic states, in our DFT code, 17 runs (577 atoms): 18 to 35 s each on one H100.", "HSE06 single point of the defect in the perfect supercell, with a search for lower electronic states, in our DFT code, 5 runs (577 atoms): 29 to 53 s each on one H100.", "HSE06 single point of the host alone in the perfect supercell, with a search for lower electronic states, in our DFT code (576 atoms): 29 s on one H200.", "dielectric-dependent r²SCAN hybrid single point of the defect in the perfect supercell, with a search for lower electronic states, in our DFT code (577 atoms): 39 s on one H100.", "dielectric-dependent r²SCAN hybrid single point of the host alone in the perfect supercell, with a search for lower electronic states, in our DFT code (576 atoms): 36 s on one H200."]}